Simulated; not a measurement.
{"formula": "CuSbS2", "space_group": "Pnma", "property": "the electronic and static permittivities, Born charges and optical vibrations at Γ", "method": {"name": "the dielectric response, starting from the crystal as relaxed in r²SCAN+D4", "program": "our DFT code", "run_in": "r²SCAN+D4", "as_run": ["Our DFT code calculated the response to a field by perturbation theory in r²SCAN, and the vibrations at Γ from displacements in r²SCAN+D4, for the relaxed crystal."], "by_quantity": ["birefringence: r²SCAN, of the electrons alone, at long wavelengths; in size", "electronic permittivity: r²SCAN", "refractive index: r²SCAN, of the electrons alone, at long wavelengths"], "in_general": "Perturbation theory gives the electronic permittivity and, except in most magnets, the Born charges. Where it can't take the ground state's functional, another stands in. Harmonic vibrations give the ions' part. Against measurements, r²SCAN's electronic permittivity was typically 5% off (HSE06's 2%), at worst 31% high or 66% low, and the top frequency 3%. Across 120 crystals, r²SCAN's static permittivity was typically 4% off below 20, and 21% above. Our DFT code gives the electrons' response and force constants. A repeat uses VASP. Our own scripts take slopes where runs give only forces or Berry phases, impose symmetry and sum rules, find the modes, and apply Gonze and Lee's formulas.", "caveats": ["In our tests r²SCAN's ε∞ was 7% above measurement in GaAs, but 29% in Cu₂O, whose band edge has d states."]}, "notes": ["Our DFT code calculated the response to a field by perturbation theory in r²SCAN, and the vibrations at Γ from displacements in r²SCAN+D4, for the relaxed crystal."], "caution": "Some of these results are doubtful; see the notes after them.", "structure": {"cell": {"a": 6.047, "b": 3.773, "c": 14.423}, "sites": [["Cu", "4c", 0.246, 0.25, 0.1736], ["Sb", "4c", 0.273, 0.25, 0.9359], ["S", "4c", 0.1218, 0.25, 0.3223], ["S", "4c", 0.3779, 0.25, 0.5988]], "relaxed_in": "r²SCAN+D4", "starting_structure": "a measured one from the Crystallography Open Database"}, "values": {"electronic_permittivity": "12.24 (in r²SCAN)", "static_permittivity": 22.6, "refractive_index": "3.498 (in r²SCAN)", "birefringence": "0.179 (in r²SCAN)", "lowest_optical_vibration_at_Γ_in_cm⁻¹": 34, "highest_vibration_at_Γ_without_the_longitudinal_shift_in_cm⁻¹": 347, "highest_vibration_at_Γ_with_the_longitudinal_shift_in_cm⁻¹": 349}, "notes_on_the_results": {"notes": ["Electronic permittivity ε∞, with the ions held: 11.67 along a, 12.92 along b and 12.11 along c, with a mean of 12.24. Well below the gap and above the vibrations, the mean gives a refractive index of 3.498, and the birefringence is 0.179. Light that passes straight through the layers has indices of 3.416 and 3.595, which differ by 0.179. In r²SCAN, whose gaps are usually too narrow, the least direct gap is only 1.05 eV, so the index and the figures that follow from it may be too large. In our tests r²SCAN's ε∞ was 7% above measurement in GaAs, but 29% in Cu₂O, whose band edge has d states.", "Born charges in e, as means over directions: Cu +0.62 (principal values +0.44, +0.67 and +0.76), Sb +3.55 (principal values +1.88, +3.83 and +4.94), S1 −1.87 (principal values −3.55, −1.45 and −0.62), S2 −2.31 (principal values −2.80, −2.16 and −1.96).", "Static permittivity, with the ions free and the cell held: 14.4 along a, 36.5 along b and 16.9 along c, with a mean of 22.6. For a field straight across the layers it is 16.9. Of the 10.4 that the ions add to the mean, 4.75 comes from the vibration at 63 cm⁻¹ (kinetic energy 47% Cu, 40% Sb and 12% S), 3.09 from that at 205 cm⁻¹ (74% S and 16% Cu) and 1.36 from that at 173 cm⁻¹ (77% S and 22% Sb). The polar vibrations' mean frequency, weighted by what each adds and taken over inverse squares, is 87 cm⁻¹.", "Optical vibrations at Γ, without the longitudinal shift, run from 34 to 347 cm⁻¹, and number 45. The lowest one's kinetic energy is 79% Sb and 15% S, and the highest one's 88% S and 11% Sb. With the field that a long polar wave brings, the highest frequency in any direction is 349 cm⁻¹."], "on_the_method": {"caveats": ["In r²SCAN, whose gaps are usually too narrow, the least direct gap is only 1.05 eV, so the index and the figures that follow from it may be too large."]}}, "run_times": {"this_calculation": ["Our DFT code, r²SCAN+D4 finite-difference Γ-point phonons with their ground state (16 atoms, 80 k-points): 4.9 min on 16 vCPUs (Intel Xeon).", "Our DFT code, r²SCAN DFPT permittivity and Born charges with their ground state (16 atoms, 80 k-points, 448-point k-mesh for the field's response in a reduced basis): 4.0 min on 16 vCPUs (AMD EPYC).", "Together these used 2.4 vCPU-hours."]}}